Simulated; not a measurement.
{"material": "anatase TiO₂ with 1 Al for Ti and 1 interstitial H in 8 formula units, in the lowest arrangement found, stress-free", "wanted": "its permittivity, soft modes and gap, as a capacitor's dielectric", "series": ["anatase TiO₂ with n times 1 Al for Ti and 1 interstitial H, in the lowest arrangement found, stress-free: the share changes", "anatase TiO₂ with 1 M for Ti and 1 interstitial H in 8 formula units, in the lowest arrangement found, stress-free: M changes", "anatase TiO₂ with 1 Al for Ti in 8 formula units, made neutral, in the lowest arrangement found, stress-free: what makes it neutral changes"], "method": "Plane-wave PAW DFT in VASP 6.6.1 (a patched build, r10), at 0 K and without spin, in a neutral periodic cell, Ti₇AlHO₁₆. It has a cutoff of 600 eV, mostly the GW potentials, a correction for Pulay stress, and 8 k-points, moved a quarter of a step off Γ. The learned potential PET-MAD relaxed all 6 distinct arrangements of the added and missing atoms. It then searched for distortions from 190 shaken starts, and PBEsol relaxed its lowest minimum. The arrangements had two searches, of which the second and longer favoured symmetric ones, and replaced the first only if PBEsol put it 3 meV per formula unit lower. Each functional relaxed the atoms and the lattice itself, and went on downhill wherever a vibration at Γ was unstable, alone or with a strain, whose stiffness was taken from the learned potential. So only distortions with this cell's period were tried. Force constants are by central differences: along all 72 directions in PBEsol, and along the soft and polar ones (16 in r²SCAN+rVV10 and 25 in the LDA) in the others, with PBEsol's between the rest. Optical permittivities and Born charges are by perturbation theory, which VASP doesn't have for meta-GGAs. So each permittivity that is labelled r²SCAN+rVV10 has that functional's structure and forces, but PBEsol's optical part and Born charges on that structure. For fields of 1 MV/cm, the atoms are relaxed at fixed strain under the field's forces on their zero-field Born charges, with the symmetry that the field leaves. Gaps are on a finer mesh through Γ. A hybrid's is for the r²SCAN+rVV10 structure, as PBEsol's gap there plus the hybrid's change from it on a coarse mesh. The dielectric-dependent hybrid is PBE0 with its share of exact exchange set to 1 over PBEsol's mean optical permittivity there.", "definitions": "Permittivities are relative and at fixed strain, for one domain with classical ions at 0 K, and have no part from moving walls, hopping defects or carriers. a, b and c are the conventional axes of the ideal anatase structure, as this cell deforms them. Where it shears them, values along a, b and c are along the three perpendicular directions that lie nearest to them. A mean is a third of the trace. A numerical range is for every force constant being 0.1 eV/Å² stiffer or softer, and a permittivity is given as over a value where a direction that carries a dipole is too flat to resolve. The permittivity between two fields is the change in electric displacement over the change in field, each applied to the relaxed cell. An axis's soft mode is the lowest transverse vibration that gives at least a tenth of the ions' permittivity along it, or else the one that gives most. Where several give about a tenth, a slight change in the forces can change which that is. A negative frequency is an imaginary one. A polar distortion is one that allows a polarisation which the ions on their ideal sites wouldn't, and may be only a dopant's off-centring. Shifts are from the nearest ideal sites, less the anions' mean shift. Their polarisation has no part from the electrons, and includes that of the atoms that move around a dopant or vacancy, which isn't ferroelectricity. Space groups hold within 0.012 Å, and coordinations are Hoppe's effective ones. A cell's framework is the bonds of the cations on Ti's sites, up to 1.3 times each one's mean length. The cell counts as its phase while it keeps most of the ideal framework's bonds, gains few others, and keeps roughly its shape, so it may be tilted, distorted, or rebuilt around a dopant.", "known_errors": ["Against measurements, where the first method is judged by marks that were set beforehand. In these checks alone, a cell with any polar distortion counts as having a 1/ε of 0, since none of the measured crystals is ferroelectric.", "1/ε of rutile, anatase, SnO₂ and GeO₂ at room temperature, in r²SCAN+rVV10, PBEsol and the LDA: 7 values are off by a mean 27%, 31% and 21%, or with signs −23%, −31% and −19% (mark 20%). That misses.", "1/ε of rutile, titanates and BaZrO₃ under 50 K, in r²SCAN+rVV10, PBEsol and the LDA: 6 values are off by a mean 32%, 49% and 31%, or with signs −27%, −49% and −2.7% (mark 20%). That misses.", "1/ε between undoped oxides or their axes, in r²SCAN+rVV10, PBEsol and the LDA: 20 changes are off by 23%, 24% and 26% of their mean size (mark 50%); the sign is right in 20, 20 and 20 of 20 (mark 80%). That passes. Scored again afterwards, with each polar cell's own permittivity: 20 changes are off by 24%, 26% and 26% of their mean size; the sign is right in 20, 19 and 20 of 20.", "1/ε with doping or alloying, in rutile, perovskites and MgO, where Al in rutile has only a sign, in r²SCAN+rVV10, PBEsol and the LDA: 7 changes are off by 132%, 122% and 136% of their mean size (mark 50%); the sign is right in 8, 5 and 7 of 10 (mark 80%). That misses. Scored again afterwards, with each polar cell's own permittivity: 7 changes are off by 62%, 72% and 63% of their mean size; the sign is right in 8, 6 and 7 of 10.", "SrTiO₃'s permittivity between ±1 MV/cm at room temperature, from a fit that is probably extrapolated, and which of two directions in rutile a field lowers more, in r²SCAN+rVV10, PBEsol and the LDA: 1 value is off by 39%, 54% and 17%, or with signs 39%, 54% and 17% (mark 30%); the sign is right in 1, 1 and 1 of 1 (mark 100%). That misses.", "Undoped oxides' soft modes at room temperature, in r²SCAN+rVV10, PBEsol and the LDA: 11 values are off by a mean 17%, 27% and 15%, or with signs −14%, −27% and −9% (mark 15%). That misses.", "Undoped oxides' lattice constants at room temperature, in r²SCAN+rVV10, PBEsol and the LDA: 12 values are off by a mean 0.2%, 0.3% and 1.2%, or with signs −0.2%, −0.3% and −1.2% (mark 0.5%). That passes.", "Undoped oxides' optical permittivity, which for the first method is PBEsol's on its structure, in r²SCAN+rVV10, PBEsol and the LDA: 7 values are off by a mean 15%, 16% and 15%, or with signs 15%, 16% and 15% (mark 10%). That misses.", "Undoped oxides' gaps, mostly optical ones, in HSE06, the dielectric-dependent hybrid, r²SCAN+rVV10, PBEsol and the LDA: 18 values are off by a mean 8%, 6%, 29%, 42% and 40%, or with signs −2.6%, 3.0%, −29%, −42% and −40% (mark 10%); 11 changes are off by 38%, 20%, 38%, 48% and 43% of their mean size (mark 50%); the sign is right in 10, 11, 10, 9 and 10 of 11 (mark 80%). That passes.", "A ferroelectric cell's permittivity is that of one frozen domain. So a dopant or strain that makes it more polar can lower it here, and yet raise it at room temperature, by bringing the Curie point nearer. No such permittivity has a check against measurements.", "A finer k-mesh moved a soft mode's force constant by up to 0.1 eV/Å² in rutile, anatase and SrTiO₃, which is about 3% of a permittivity of 100, and 30% of one of 1,000. Equivalent axes can differ by as much. Four cases were repeated whole on finer meshes, which moved their gaps by under 1%.", "In the first 63 repeats in Quantum ESPRESSO, with other potentials, PBEsol's 1/ε differed by a median 3%. Soft crystals differed more: KTaO₃'s permittivity was about 330 here and 2,500 there, and BaO's 109 and 75.", "A doped cell is one arrangement, and not an average over them. So the arrangement, and the cell's shape, can decide the sign of a change, and of a trend with the share.", "The learned potential slightly favours polar forms. Of the first 135 cells that were searched again from another seed, two ended lower, by 1 and 4 meV per formula unit. "], "static_permittivity_along_a_b_c": {"r²SCAN+rVV10": [45.8, 50.4, 23.6], "PBEsol": [49.8, 55.9, 25.0], "LDA": [41.6, 44.6, 23.2]}, "mean_static_permittivity": {"r²SCAN+rVV10": 39.9, "PBEsol": 43.6, "LDA": 36.5}, "optical_permittivity_along_a_b_c": {"PBEsol on the r²SCAN+rVV10 structure": [6.36, 6.2, 5.68], "PBEsol": [6.35, 6.19, 5.67], "LDA": [6.4, 6.22, 5.68]}, "along b (the most polarisable axis in PBEsol)": {"static_permittivity's_numerical_range": {"r²SCAN+rVV10": [49.5, 51.3], "PBEsol": [54.7, 57.2], "LDA": [44.0, 45.4]}, "permittivity_between_fields_of_±1_MV_per_cm": {"r²SCAN+rVV10": 50.0, "PBEsol": 54.9, "LDA": 44.2}, "polarisation_gained_in_each_field_uC_per_cm2": {"r²SCAN+rVV10": [4.34, 4.33], "PBEsol": [4.81, 4.74], "LDA": [3.84, 3.82]}, "energy_stored_in_each_field_J_per_cm3": {"r²SCAN+rVV10": [2.16, 2.15], "PBEsol": [2.38, 2.34], "LDA": [1.91, 1.89]}}, "soft_mode_along_a_b_c_per_cm": {"r²SCAN+rVV10": [202, 154, 352], "PBEsol": [192, 143, 338], "LDA": [203, 251, 351]}, "its_share_of_the_ions'_permittivity": {"r²SCAN+rVV10": [0.18, 0.16, 0.31], "PBEsol": [0.19, 0.19, 0.3], "LDA": [0.12, 0.2, 0.17]}, "the_cell's_lowest_and_highest_optical_vibration_per_cm": {"PBEsol": [77, 3391]}, "gap_eV": {"r²SCAN+rVV10": 2.51, "PBEsol": 2.11, "LDA": 2.09, "HSE06": 3.67, "dielectric-dependent hybrid": 3.6}, "dielectric-dependent_hybrid's_share_of_exact_exchange": 0.164, "space_group": {"r²SCAN+rVV10": "P1, whose arrangement is itself polar", "PBEsol": "P1, whose arrangement is itself polar", "LDA": "P1, whose arrangement is itself polar"}, "a_b_c_A": {"r²SCAN+rVV10": [3.76, 3.768, 9.486], "PBEsol": [3.757, 3.765, 9.521], "LDA": [3.725, 3.734, 9.438]}, "angles_deg": {"r²SCAN+rVV10": [89.8, 90.3, 90.1], "PBEsol": [89.9, 90.3, 90.1], "LDA": [89.9, 90.3, 90.1]}, "volume_per_formula_unit_A3": {"r²SCAN+rVV10": 33.6, "PBEsol": 33.66, "LDA": 32.82}, "mean_polar_shift_of_Ti_along_a_b_c_A": {"r²SCAN+rVV10": [-0.02, 0.017, 0.035], "PBEsol": [-0.02, 0.016, 0.034], "LDA": [-0.019, 0.015, 0.03]}, "polarisation_of_the_ions'_shifts_by_formal_charges_uC_per_cm2": {"r²SCAN+rVV10": 5.1, "PBEsol": 5.0, "LDA": 4.6}, "what_explains_them_in_r²SCAN+rVV10": {"by_element": {"Ti": {"mean_bond_A": 1.942, "shortest_bond_A": 1.839, "coordination": 5.8, "largest_shift_A": 0.14, "mean_PBEsol_born_charge_along_a_b_c_e": [6.4, 6.16, 5.35]}, "Al": {"mean_bond_A": 1.899, "shortest_bond_A": 1.851, "coordination": 6.0, "largest_shift_A": 0.03, "mean_PBEsol_born_charge_along_a_b_c_e": [3.66, 3.35, 3.65]}, "O": {"largest_shift_A": 0.36, "mean_PBEsol_born_charge_along_a_b_c_e": [-3.07, -2.94, -2.6]}, "H": {"mean_bond_A": 0.976, "shortest_bond_A": 0.976, "coordination": 1.0, "largest_shift_A": 0.39, "mean_PBEsol_born_charge_along_a_b_c_e": [0.63, 0.54, 0.47]}}, "framework's_bonds": {"ideal": 48, "lost": 0, "new": 0}, "valence_edge": {"over_the_mean_potential_at_the_oxygen_cores_eV": 122.4, "elements'_shares": {"O": 0.98}}, "conduction_edge": {"over_the_mean_potential_at_the_oxygen_cores_eV": 124.9, "elements'_shares": {"Ti": 0.98}}}, "changes": {"from": "anatase TiO₂, stress-free", "1000 over the mean static permittivity": {"r²SCAN+rVV10": 4.1, "PBEsol": 3.7, "LDA": 5.0, "methods_agree_on_the_sign": "yes"}, "the permittivity between fields of ±1 MV/cm along the most polarisable axis": {"r²SCAN+rVV10": -7.3, "PBEsol": -7.7, "LDA": -8.9, "methods_agree_on_the_sign": "yes"}, "the gap, in eV": {"r²SCAN+rVV10": -0.04, "PBEsol": -0.03, "LDA": -0.02, "HSE06": -0.02, "dielectric-dependent hybrid": 0.1, "methods_agree_on_the_sign": "no"}}, "r²SCAN+rVV10_structure": {"cell_A": [[3.755, 3.763, -0.003], [3.765, -3.773, -0.013], [0.021, -0.013, -9.486]], "fractional_positions": {"Ti": "0.0146 0.4781 0.5019; 0.2468 0.2394 0.2504; 0.9984 0.9989 0.9945; 0.2520 0.7524 0.7430; 0.7411 0.2503 0.7447; 0.7408 0.7478 0.2437; 0.4937 0.4959 0.9970", "Al": "0.4935 0.0029 0.5010", "O": "0.9928 0.4977 0.2964; 0.0064 0.4910 0.7071; 0.9917 0.9937 0.7873; 0.4967 0.9891 0.2988; 0.2462 0.2472 0.0408; 0.2328 0.2214 0.4608; 0.4919 0.0076 0.7012; 0.9964 0.9969 0.2060; 0.2699 0.7350 0.5373; 0.2470 0.7491 0.9567; 0.5041 0.5071 0.7921; 0.7288 0.2700 0.5363; 0.7449 0.7478 0.0430; 0.7869 0.7989 0.4717; 0.7446 0.2462 0.9562; 0.4960 0.4929 0.2101", "H": "0.9218 0.9225 0.4799"}}, "run_times": ["a search with the learned potential PET-MAD (25 atoms): 97 s on 16 vCPUs (AMD EPYC).", "a search with the learned potential PET-MAD (25 atoms): 188 s on 32 vCPUs (AMD EPYC).", "PBEsol relaxation in VASP, 2 runs (25 atoms): 120 to 123 s each on 16 vCPUs (Intel Xeon).", "PBEsol forces on displaced atoms in VASP, 6 runs (25 atoms): 682 to 1,403 s each on 16 vCPUs (AMD EPYC, Intel Xeon).", "r²SCAN+rVV10 relaxation in VASP (25 atoms): 1,034 s on 16 vCPUs (AMD EPYC).", "PBEsol permittivity and Born charges by perturbation theory in VASP, 2 runs (25 atoms): 603 to 666 s each on 16 vCPUs (AMD EPYC).", "r²SCAN+rVV10 forces on displaced atoms in VASP, 5 runs (25 atoms): 608 to 1,342 s each on 16 vCPUs (AMD EPYC).", "r²SCAN+rVV10 relaxation under constant forces in VASP, 2 runs (25 atoms): 735 to 880 s each on 16 vCPUs (AMD EPYC, Intel Xeon).", "r²SCAN+rVV10 levels on a fine mesh in VASP (25 atoms): 415 s on 16 vCPUs (AMD EPYC).", "PBEsol relaxation under constant forces in VASP, 2 runs (25 atoms): 176 to 177 s each on 16 vCPUs (AMD EPYC).", "PBEsol levels on a fine mesh in VASP, 2 runs (25 atoms): 179 to 183 s each on 16 vCPUs (Intel Xeon).", "LDA relaxation in VASP (25 atoms): 156 s on 16 vCPUs (AMD EPYC).", "LDA forces on displaced atoms in VASP, 6 runs (25 atoms): 113 to 732 s each on 16 vCPUs (AMD EPYC, Intel Xeon).", "LDA permittivity and Born charges by perturbation theory in VASP (25 atoms): 652 s on 16 vCPUs (AMD EPYC).", "LDA relaxation under constant forces in VASP, 2 runs (25 atoms): 151 to 169 s each on 16 vCPUs (AMD EPYC).", "LDA levels on a fine mesh in VASP (25 atoms): 297 s on 16 vCPUs (AMD EPYC).", "HSE06 single point in VASP (25 atoms): 694 s on 32 vCPUs (AMD EPYC).", "dielectric-dependent hybrid single point in VASP (25 atoms): 486 s on 32 vCPUs (Intel Xeon)."]}